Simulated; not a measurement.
{"formula": "Ba4IrO6", "space_group": "R-3c", "property": "dielectric response", "method": {"name": "r²SCAN finite displacements for the vibrations and the Born charges, by forces and Berry phases, and HSE06 perturbation theory for the electronic permittivity, at 0 K, in its magnetic order and averaged over that order's domains", "program": "dft", "known_error": "In our tests of this method on magnetic insulators in which HSE06 gave a value, most of them with a U, the electronic permittivity was typically 5% from the measured one (12 crystals, whose mean errors reached 10%), and the static one typically 7% (15, many measured at room temperature, whose mean errors reached 21%), but no tested crystal had a moment on a 4d or 5d metal."}, "notes": ["Perturbation theory here doesn't take r²SCAN with spin, so the electronic permittivity is HSE06's, on the same structure.", "The indices and the reflectance, at normal incidence, hold well below the gap and above the vibrations, and the polarisability is by Clausius and Mossotti's relation. A single permittivity is a mean over directions, and the single index and the reflectance follow from the mean electronic permittivity. The principal indices are listed lowest first, and the birefringence is their spread.", "Tensors have x along a and y in the plane of a and b, and a Born tensor is that of the atom at its site's listed position, with a row for each direction of the field. An element's sites are numbered in the structure's order.", "The listed frequencies are harmonic, at Γ and transverse, with each degenerate set given once. Stability away from Γ wasn't calculated.", "The values leave out spin–orbit coupling.", "The remaining notes are on the crystal's structure and ground state.", "The magnetic orders were compared without spin–orbit coupling, which is strong on Ir, and can change which is lowest.", "r²SCAN can choose the wrong magnetic order, or give one to a crystal that really has none."], "caution": "Some of these results are doubtful; see the notes after them.", "values": {"static_permittivity": 18.3, "electronic_permittivity": 4.37, "ionic_permittivity": 14.0, "refractive_index": 2.09, "principal_refractive_indices": [2.071, 2.071, 2.13], "birefringence": 0.059, "reflectance_below_the_gap": 0.125, "electronic_polarisability_Å3_per_formula_unit": 24.2, "static_permittivity_tensor": [[18.5, 0, 0], [0, 18.5, 0], [0, 0, 18.0]], "electronic_permittivity_tensor": [[4.29, 0, 0], [0, 4.29, 0], [0, 0, 4.54]], "born_charges_e": [{"site": "Ba1", "mean": 2.91, "tensor": [[1.88, 0, 0], [0, 1.88, 0], [0, 0, 4.97]]}, {"site": "Ba2", "mean": 2.85, "tensor": [[2.6, 0, 0], [0, 3.38, 0.75], [0, 0.59, 2.56]]}, {"site": "Ir", "mean": 2.69, "tensor": [[2.84, -0.06, 0], [0.06, 2.84, 0], [0, 0, 2.41]]}, {"site": "O", "mean": -2.36, "tensor": [[-1.96, 0.41, -0.33], [0.4, -2.6, 0.64], [-0.28, 0.6, -2.51]]}], "infrared_active_frequencies_cm-1": [78, 91, 94, 95, 115, 122, 139, 167, 263, 286, 310, 349, 356, 363, 385, 402, 458], "permittivity_that_each_adds": [0.87, 1.04, 0.28, 2.23, 0.37, 1.21, 2.52, 1.72, 0.01, 0.63, 0.1, 0.02, 1.15, 0.03, 0.28, 1.4, 0.12], "other_optical_frequencies_cm-1": [56, 81, 81, 81, 114, 115, 118, 132, 136, 166, 181, 205, 230, 259, 287, 311, 340, 352, 415, 416, 417, 443, 450, 487, 536], "highest_polar_longitudinal_frequency_cm-1": 534}, "structure": {"cell": {"a": 10.257, "c": 12.625}, "sites": [["Ba", "6a", 0, 0, 0.25], ["Ba", "18e", 0.3674, 0, 0.25], ["Ir", "6b", 0, 0, 0], ["O", "36f", 0.0219, 0.1764, 0.4065]], "relaxed_in": "r²SCAN", "starting_structure": "a calculated one from the Materials Project"}, "ground_state": {"method": "r²SCAN", "program": "dft", "energy_above_hull_meV_per_atom": 0, "magnetic_order": "antiferromagnetic"}, "notes_on_the_results": {"notes": ["Of the 14.0 that the ions add to the mean permittivity, 2.52 comes from the vibration at 139 cm⁻¹ (kinetic energy 72% Ba, 17% Ir and 11% O), 2.23 from that at 95 cm⁻¹ (67% Ba and 25% Ir) and 1.72 from that at 167 cm⁻¹ (63% Ba, 25% Ir and 12% O). The lowest vibration that adds 0.1 or more is at 78 cm⁻¹ (90% Ba), and adds 0.87. The polar vibrations' mean frequency, weighted by what each adds and taken over inverse squares, is 126 cm⁻¹.", "The lowest optical vibration's kinetic energy is 92% Ba, and the highest one's 100% O.", "Where the gap without exact exchange is narrow or closed, as it is here, HSE06's electronic permittivity can be far off.", "The structure's symmetry forbids piezoelectricity.", "For comparison, the crystal was relaxed again and calculated wholly in PBEsol, with a U of 2.5 eV on Ir. Its volume there is 3.1% smaller. That gives a mean electronic permittivity of 6.02 and a static one of 20.6, with the lowest vibration at 56 cm⁻¹. That relaxation, and any run in PBEsol with phonons or Berry phases, count in this record's times, but not in its values.", "The remaining notes are on the crystal's structure and ground state.", "A distortion to a lower symmetry strains the crystal by up to 0.7% and shifts atoms by up to 0.04 Å, which is averaged out in the structure that is given.", "The ground state's band edges weren't searched for again with spin–orbit coupling, so its gap with that may be too wide.", "Without a U, the gap in r²SCAN of a compound with moments on an open d shell can be several times too narrow."]}, "run_times": {"this_property": ["r²SCAN finite-difference Γ-point phonons with their ground state (44 atoms, 54 k-points, spin-polarised): 3.4 h on 16 vCPUs (AMD EPYC).", "r²SCAN single point with Berry-phase polarisation, 34 runs (44 atoms, 80 k-points, spin-polarised): 7.0 to 22 min each on 16 vCPUs, summing to 7.1 h.", "HSE06 single point (44 atoms, 12 k-points, spin-polarised): 1.8 min on 16 vCPUs (AMD EPYC).", "HSE06 DFPT permittivity and Born charges with their ground state (44 atoms, 12 k-points, spin-polarised): 84 min on 32 vCPUs (AMD EPYC).", "PBEsol+U single point, 7 runs (44 atoms, spin-polarised): from 16 s (16 k-points) to 40 s (64 k-points) on 16 vCPUs (AMD EPYC), summing to 2.8 min.", "PBEsol+U search for the lowest filling of the orbitals (44 atoms, 4 k-points, spin-polarised, light settings): 5.9 min on 4 vCPUs (Intel Xeon).", "PBEsol+U relaxation (44 atoms, 24 k-points, spin-polarised, 7 steps): 33 s on 16 vCPUs (AMD EPYC).", "PBEsol+U single point with band energies, 2 runs (44 atoms, 54 k-points, spin-polarised): 46 s (bands at 10 k-points) and 94 s (bands at 74 k-points) on 16 vCPUs (AMD EPYC).", "PBEsol+U DFPT Γ-point phonons, permittivity and Born charges with their ground state (44 atoms, 54 k-points, 96-point k-mesh for the field's response in a reduced basis, spin-polarised): 4.0 h on 32 vCPUs (Intel Xeon).", "Together these used 343 vCPU-hours."]}}